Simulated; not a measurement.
{"formula": "La4AgAl", "space_group": "P4/mmm", "property": "magnetic ground state among collinear orders", "method": {"name": "r²SCAN", "program": "dft", "known_error": "On metals with no moment on V to Ni or in an f shell in our tests, it told rightly whether a magnet has a net moment or is an antiferromagnet in 4 of 7, gave moments to 7 of 18 that have no magnetic order, and made weak magnets' moments several times too large. Its competing phases and elements may have used any of our builds. Put on one zero, their energies agreed within 0.13 meV per atom in nine of ten, but about one magnetic run in fifty ended in another state."}, "notes": ["The moments are spins alone, and a site's is that within a sphere whose radius is about 0.4 of its atom's shortest bond.", "A label such as La1 counts that element's sites, in the structure's order.", "The polarisation is averaged over about 0.1 eV.", "r²SCAN can give a metal moments that are too large, or that the real one lacks, and can choose the wrong order."], "caution": "Some of these results are doubtful; see the notes after them.", "structure": {"cell": {"a": 3.866, "c": 12.651}, "sites": [["La", "2g", 0, 0, 0.3566], ["La", "2h", 0.5, 0.5, 0.1467], ["Ag", "1a", 0, 0, 0], ["Al", "1d", 0.5, 0.5, 0.5]], "relaxed_in": "r²SCAN", "starting_structure": "a calculated one from the Alexandria database"}, "values": {"magnetic_order": "ferromagnetic", "kind_of_order_is_decided_in_this_method": false, "net_moment_μB_per_formula_unit": 2.41, "magnetisation_T": 0.15, "site_moments_μB": {"La1": 0.26, "La2": 0.27, "Ag": -0.04, "Al": -0.04}, "spin_polarisation_at_fermi_level_percent": 4, "list_of_orders": [{"order": "spins opposed in all of the La1–La1 pairs at 3.63 Å, none of the La2–La2 pairs at 3.71 Å and none of the La1–La2 pairs at 3.81 Å", "energy_meV_per_magnetic_atom": -2.4}, {"order": "parallel spins", "energy_meV_per_magnetic_atom": 0}, {"order": "spins opposed in none of the La1–La1 pairs at 3.63 Å, all of the La2–La2 pairs at 3.71 Å and half of the La1–La2 pairs at 3.81 Å (0.2 μB on only half of the La)", "energy_meV_per_magnetic_atom": 14.3}]}, "ground_state": {"method": "r²SCAN", "program": "dft", "energy_above_hull_meV_per_atom": 42}, "notes_on_the_results": {"notes": ["By their coarse meshes of k-points, the list's energies can be several meV off.", "The magnetic order is undecided, since the lowest states are too close to rank with confidence. One of them has opposed spins and no net moment, and the values are for another.", "No state is clearly lower than this one, of those found from 17 collinear starts. The list's distances and energies, per La, are from rougher runs with fewer k-points, on the structure relaxed from parallel spins. With the full k-points, and relaxed only where that promised a gain, the best other state lies 0.1 meV per La lower. That is so slight that parallel spins are shown by convention. The best other state turns over less often than the simplest orders do, as with two layers up and two down, or unevenly, as with one spin in four. Against parallel spins, the lowest of the simplest lies at +13.8 meV per La with the full k-points. The list leaves out further states, from +15.6 up."]}}